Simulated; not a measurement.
{"formula": "ZnOs2O6", "space_group": "P4_2/mnm", "property": "refractive index and optical absorption", "method": {"name": "r²SCAN by independent particles, moved to HSE06's gap, without excitons, local fields, phonons or spin–orbit coupling", "program": "dft", "known_error": "We have no test on magnets, and in our tests on 54 other crystals with direct gaps over 1.2 eV, it missed the refractive index measured below the gap by 3% on average."}, "notes": ["Spin–orbit coupling, which is left out, may change the gap and this spectrum.", "The onsets share the error of HSE06's gap. In our one test on a magnet of a 4d or 5d metal HSE06's gap was about 2 eV wider than the measured one, and in 44 magnetic insulators of 3d metals it missed by 0.7 eV on average.", "Coordinates of k are in the reciprocal axes of the conventional cell.", "The remaining notes are on the crystal's structure and ground state.", "The ground state's two gaps alone don't show whether spin–orbit coupling has inverted the bands.", "The magnetic orders were compared without spin–orbit coupling, which is strong on Os, and can change which is lowest.", "r²SCAN can choose the wrong magnetic order, or give one to a crystal that really has none."], "caution": "Some of these results are doubtful; see the notes after them.", "values": {"refractive_index_at_long_wavelengths": 3.4, "electronic_permittivity": 11.6, "refractive_index_at_589_nm": 4.42, "refractive_index_at_589_nm_by_polarisation": {"across c": 3.97, "along c": 5.34}, "birefringence_at_long_wavelengths": 0.106, "birefringence_at_589_nm": 1.363, "abbe_number": null, "onset_of_direct_absorption_at_1_per_μm_eV": 1.48, "onset_above_band_gap_eV": 0.0, "onset_of_direct_absorption_at_10_per_μm_eV": 1.56, "direct_absorption_at_589_nm_per_μm": 28, "efficiency_of_an_ideal_solar_cell_0.5_μm_thick_by_direct_absorption_percent": 32.1}, "structure": {"cell": {"a": 4.603, "c": 9.201}, "sites": [["Zn", "2a", 0, 0, 0], ["Os", "4e", 0, 0, 0.3297], ["O", "4f", 0.3177, 0.3177, 0], ["O", "8j", 0.2982, 0.2982, 0.3238]], "relaxed_in": "r²SCAN", "starting_structure": "a guess, made by putting other elements into another crystal's structure, and relaxing or resizing it with learned potentials"}, "ground_state": {"method": "r²SCAN", "program": "dft", "energy_above_hull_meV_per_atom": 0, "magnetic_order": "antiferromagnetic"}, "notes_on_the_results": {"notes": ["Every transition is moved up by 1.13 eV, which makes the least direct gap 1.48 eV, as in HSE06. That is also its band gap.", "The transition across r²SCAN's least direct gap, at a point near k = (0.37, 0.37, 0.5), is weak: its Kane energy 2|p|²/m is 0.02 eV, as a mean over polarisations (0.03 across c and 0.00 along c). No transition at that point up to 3.0 eV higher has a mean Kane energy of 1 eV. But absorption is strong just above that gap, so the transition across the least direct gap doesn't describe the edge.", "Some polarisation reaches 1 per μm at 1.48 eV, and at 1.58 eV all of them do, a spread of 0.10 eV. By axis, it is first reached at 1.48 eV across c and 1.58 eV along c.", "Up to 8 eV, the mean ε₂, smoothed by 0.1 eV, has peaks of 18 at 2.6 eV and 6.6 at 4.9 eV.", "Light of 589 nm lies above the direct gap, so the index there is the real part of a complex one, which we haven't tested and which can change fast with the wavelength. The mean index doesn't rise from 656 nm to 486, where it is 4.21 and 4.08, so it has no Abbe number.", "Sunlight (AM1.5G) offers 29.5 mA/cm² above the band gap of 1.48 eV, of which a film 500 nm thick on a mirror, with no reflection at its front, absorbs 29.4. With only the radiative loss of a perfect absorber with that gap, a film's efficiency would be 32.1%. That is as uncertain as the absorption near the edge.", "The shift exceeds the gap that it corrects, so the strength of the absorption near the edge is uncertain. Where that absorption is strong, the index is uncertain too, even at long wavelengths. In a magnet one shift for all transitions is crude, and those within an ion's own shell, which colour many such crystals, are missing. If p, d or f levels of Os form a band edge, spin–orbit coupling mixes them, which can brighten a weak or forbidden transition, though not one that parity forbids, and can shrink the spread between polarisations.", "HSE06 can hold up moments and open a false gap in a compound of a 4d or 5d metal that is really a metal, as many ruthenates and molybdates are.", "The remaining notes are on the crystal's structure and ground state.", "Against the structure on which the magnetic orders were first compared, the lowest one's relaxation strains the crystal by up to 1.2%.", "Without a U, the gap in r²SCAN of a compound with moments on an open d shell can be several times too narrow."]}, "run_times": {"this_property": ["HSE06 single point with band energies (18 atoms, 75 k-points, bands at 9 k-points, spin-polarised): 1.8 min on 16 vCPUs (Intel Xeon).", "r²SCAN single point with independent-particle optics (18 atoms, 192 k-points, 48-point k-mesh for the optics, 147 bands, k·p interpolation between the k-points, spin-polarised): 2.0 min on 4 vCPUs (Intel Xeon).", "r²SCAN single point with independent-particle optics (18 atoms, 192 k-points, 1 k-point for the optics, 41 empty bands, spin-polarised): 1.7 min on 4 vCPUs (Intel Xeon).", "Together these used 43 vCPU-minutes."]}}